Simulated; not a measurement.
{"formula": "KLiZn2O3", "space_group": "P4_2/mnm", "property": "spin–orbit splittings at the band edges", "method": {"name": "r²SCAN with spin–orbit coupling", "program": "dft", "known_error": "In our tests on 11 semiconductors with no atom heavier than tellurium, r²SCAN's split-off energies were typically 5% under the measured ones (in Carrier and Wei, arXiv:cond-mat/0403409), while its gaps are usually too narrow, and its spin splittings have had only one test against measurement (Sakano et al., arXiv:1205.3005)."}, "notes": ["The bands, and so the gap, were made self-consistent with spin–orbit coupling, with no atom moved.", "The crystal has an inversion, which with time reversal keeps every level twofold, so no band's spins are split.", "The remaining notes are on the crystal's structure and ground state.", "The gap of an oxide of Zn, Cd, In or tetravalent Sn in r²SCAN is often half the real one."], "structure": {"cell": {"a": 10.176, "c": 3.368}, "sites": [["K", "4f", 0.1079, 0.1079, 0], ["Li", "4g", 0.1988, 0.8012, 0], ["Zn", "8i", 0.1745, 0.4277, 0], ["O", "4f", 0.3654, 0.3654, 0], ["O", "8i", 0.1583, 0.6163, 0]], "relaxed_in": "r²SCAN", "starting_structure": "a guess, made by putting other elements into another crystal's structure, and relaxing or resizing it with learned potentials"}, "values": {"r²SCAN_gap_without_the_coupling_eV": 2.46, "r²SCAN_gap_with_the_coupling_eV": 2.45, "valence_top_at": "Γ", "conduction_bottom_at": "Γ", "valence_spin_splitting_meV": 0, "valence_spin_splitting_coefficient_α_eV_Å": 0, "conduction_spin_splitting_meV": 0, "conduction_spin_splitting_coefficient_α_eV_Å": 0}, "ground_state": {"method": "r²SCAN", "program": "dft", "energy_above_hull_meV_per_atom": 0, "magnetic_order": "none"}, "notes_on_the_results": {"notes": ["Without the coupling, neither edge is a threefold level that lies clear of the other bands, so no split-off energy is given."]}, "run_times": {"this_property": ["r²SCAN+SOC single point with band energies (28 atoms, 32 k-points, with a search for the band edges over many further k-points): 39 s on 16 vCPUs (Intel Xeon)."]}}